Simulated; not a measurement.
{"formula": "Sr3P2F", "space_group": "C2/c", "property": "band gap", "method": {"name": "HSE06, without phonons or spin–orbit coupling, but for the values that name the coupling", "program": "dft", "known_error": "In our tests on 150 semiconductors to which it gave 1 to 4 eV, HSE06 missed the measured gap by 0.3 eV on average, and was up to about 1 eV too narrow in ionic ones."}, "notes": ["HSE06's band edges were sought on its k-mesh, at points where the ground state's bands lie at or near their edges, and where its own levels pointed to a narrower gap. So a place that symmetry doesn't fix is usually taken from those bands, and is only rough.", "Coordinates of k are in the reciprocal axes of the conventional cell."], "structure": {"cell": {"a": 6.181, "b": 14.346, "c": 14.397, "beta": 100.33}, "sites": [["Sr", "4e", 0, 0.0017, 0.25], ["Sr", "4e", 0, 0.6168, 0.25], ["Sr", "8f", 0.1758, 0.3135, 0.3734], ["Sr", "8f", 0.2411, 0.0862, 0.013], ["P", "8f", 0.1418, 0.192, 0.8146], ["P", "8f", 0.2372, 0.1069, 0.4251], ["F", "8f", 0.2071, 0.4943, 0.3402]], "relaxed_in": "r²SCAN+rVV10", "starting_structure": "a calculated one from the Alexandria database"}, "values": {"band_gap_eV": 2.08, "gap_type": "indirect", "valence_top_at": "Γ", "conduction_bottom_at": "near k = (0.48, 0, −0.47)", "least_direct_gap_eV": 2.22, "least_direct_gap_at": "near k = (0.28, 0, −0.28)", "band_gap_with_spin_orbit_eV": 2.08}, "ground_state": {"method": "r²SCAN+rVV10", "program": "dft", "energy_above_hull_meV_per_atom": 86, "band_gap_eV": 1.6, "magnetic_order": "none"}, "notes_on_the_results": {"notes": ["Spin–orbit coupling doesn't change the gap in r²SCAN on this structure, and so is taken not to change HSE06's."]}, "run_times": {"this_property": ["HSE06 single point with band energies (24 atoms, 24 k-points, bands at 7 k-points): 35 s on 32 vCPUs (AMD EPYC).", "r²SCAN single point (24 atoms, 16 k-points): 19 s on 4 vCPUs (AMD EPYC).", "r²SCAN single point (24 atoms, 75 k-points): 13 s on 16 vCPUs (AMD EPYC).", "r²SCAN single point with band energies, 3 runs (24 atoms, 16 k-points): from 14 s (bands at 35 k-points) to 19 s (bands at 25 k-points) on 16 vCPUs (AMD EPYC), summing to 48 s.", "r²SCAN single point with band energies (24 atoms, 16 k-points, bands at 7 k-points): 22 s on 4 vCPUs (AMD EPYC).", "r²SCAN+SOC single point with band energies (24 atoms, 16 k-points, with a search for the band edges over many further k-points): 34 s on 16 vCPUs (AMD EPYC).", "Together these used 47 vCPU-minutes.", "Of these, the runs added for a study of the band edges with spin–orbit coupling (methods run: r²SCAN, r²SCAN+SOC) used 28 vCPU-minutes.", "A calculation may also rest on runs that weren't added for it."]}}